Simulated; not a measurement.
{"formula": "Tl2TcBr2Cl4", "space_group": "I4/mmm", "property": "refractive index and optical absorption", "method": {"name": "r²SCAN+rVV10 by independent particles, moved to HSE06's gap, without excitons, local fields, phonons or spin–orbit coupling", "program": "dft", "known_error": "We have no test on magnets, and in our tests on 54 other crystals with direct gaps over 1.2 eV, it missed the refractive index measured below the gap by 3% on average."}, "notes": ["In a magnet one shift for all transitions is crude, and those within an ion's own shell, which colour many such crystals, are missing. With Tl, spin–orbit coupling could lower the edge by anything from almost nothing to about 1.2 eV, and no value from this spectrum is corrected for that. If p, d or f levels of Tl form a band edge, spin–orbit coupling mixes them, which can brighten a weak or forbidden transition, though not one that parity forbids.", "Spin–orbit coupling, which is left out, may change the gap and this spectrum.", "The onsets share the error of HSE06's gap. In our one test on a magnet of a 4d or 5d metal HSE06's gap was about 2 eV wider than the measured one, and in 44 magnetic insulators of 3d metals it missed by 0.7 eV on average.", "The remaining notes are on the crystal's structure and ground state.", "Without a U, the gap in r²SCAN+rVV10 of a compound with moments on an open d shell can be several times too narrow.", "With spin–orbit coupling a gap in r²SCAN+rVV10 is usually too narrow, so it needn't be nearer the real one than the gap without.", "r²SCAN+rVV10 can choose the wrong magnetic order, or give one to a crystal that really has none."], "values": {"refractive_index_at_long_wavelengths": 2.2, "electronic_permittivity": 4.84, "refractive_index_at_589_nm": 2.32, "refractive_index_at_589_nm_by_polarisation": {"across c": 2.3, "along c": 2.37}, "birefringence_at_long_wavelengths": 0.038, "birefringence_at_589_nm": 0.064, "abbe_number": 11, "onset_of_direct_absorption_at_1_per_μm_eV": 2.96, "onset_above_band_gap_eV": 0.3, "onset_of_direct_absorption_at_10_per_μm_eV": 3.18, "direct_absorption_at_589_nm_per_μm": 0, "efficiency_of_an_ideal_solar_cell_0.5_μm_thick_by_direct_absorption_percent": 4.7}, "structure": {"cell": {"a": 6.954, "c": 10.037}, "sites": [["Tl", "4d", 0, 0.5, 0.25], ["Tc", "2a", 0, 0, 0], ["Br", "4e", 0, 0, 0.2502], ["Cl", "8h", 0.2392, 0.2392, 0]], "relaxed_in": "r²SCAN+rVV10", "starting_structure": "a calculated one from the Alexandria database"}, "ground_state": {"method": "r²SCAN+rVV10", "program": "dft", "energy_above_hull_meV_per_atom": 2, "magnetic_order": "antiferromagnetic"}, "notes_on_the_results": {"notes": ["Every transition is moved up by 0.96 eV, which makes the least direct gap 2.91 eV, as in HSE06. The band gap in HSE06 is 2.66 eV, and without phonons nothing is absorbed between the two.", "The transition across r²SCAN+rVV10's least direct gap is forbidden or nearly so: its Kane energy 2|p|²/m is under 0.01 eV. The first transition at that point whose mean Kane energy is 1 eV or more lies 0.63 eV higher.", "The polarisations' onsets lie close together: their spread, from where one reaches 1 per μm to where all do, is 0.03 eV.", "Up to 10 eV, the mean ε₂, smoothed by 0.1 eV, has 5 peaks, of which the lowest in energy and the most prominent are 1.6 at 3.2 eV, 3.3 at 3.9 eV, 3.4 at 4.8 eV and 7.3 at 6.6 eV.", "Sunlight (AM1.5G) offers 4.4 mA/cm² above the band gap of 2.66 eV, of which a film 500 nm thick on a mirror, with no reflection at its front, absorbs 2.2 by direct transitions. With only the radiative loss of a perfect absorber with that gap, a film's efficiency would be 4.7%.", "The remaining notes are on the crystal's structure and ground state.", "The crystal's relaxation began in space group C2/m with 9 atoms in the primitive cell, and ended within 0.03 Å of the higher symmetry of space group I4/mmm."]}, "run_times": {"this_property": ["HSE06 single point with band energies (18 atoms, 18 k-points, bands at 7 k-points, spin-polarised): 32 s on 16 vCPUs (AMD EPYC).", "r²SCAN+rVV10 single point with independent-particle optics (18 atoms, 90 k-points, 45-point k-mesh for the optics, 180 bands, k·p interpolation between the k-points, spin-polarised): 41 s on 16 vCPUs (AMD EPYC).", "r²SCAN+rVV10 single point with independent-particle optics (18 atoms, 90 k-points, 1 k-point for the optics, 43 empty bands, spin-polarised): 54 s on 16 vCPUs (Intel Xeon).", "Together these used 34 vCPU-minutes."]}}